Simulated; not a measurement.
{"formula": "LuGa(BO3)2", "space_group": "R-3", "property": "effective masses", "method": {"name": "r²SCAN without spin–orbit coupling or phonons, as the bare bands' conductivity masses, averaged over each edge's carriers at 300 K", "program": "The DFT code and BoltzTraP2 26.3.1", "known_error": "In our tests against HSE06 with spin–orbit coupling, r²SCAN's mean masses were 8% off for the electrons of 12 semiconductors and 13% off for the holes of nine, which were mostly too light."}, "notes": ["A carrier's mass is the harmonic mean over directions.", "The distance to the next band is the least at one k-point, among the states within 0.1 eV of the edge.", "r²SCAN puts lutetium's filled 4f level too high, so it may form the valence top here or mix into it, where a real crystal's doesn't.", "Coordinates of k are in the reciprocal axes of the conventional cell.", "The remaining notes are on the crystal's structure and ground state.", "The gap in r²SCAN is typically 20 to 30% too narrow, by our tests."], "values": {"electron_mass_mₑ": 0.62, "electron_masses_by_direction_mₑ": {"in the ab plane": 0.52, "along c": 0.99}, "electron_density_of_states_mass_mₑ": 0.62, "effective_density_of_conduction_states_at_300_K_per_cm3": 1.2e+19, "conduction_bottom_at": "Γ", "distance_to_the_next_conduction_band_eV": 1.43, "hole_mass_mₑ": 2.0, "hole_masses_by_direction_mₑ": {"in the ab plane": 1.6, "along c": 4.7}, "hole_density_of_states_mass_mₑ": 6.6, "effective_density_of_valence_states_at_300_K_per_cm3": 4.2e+20, "valence_top_at": "zone-boundary point k = (0.5, 0, 0.5)", "distance_to_the_next_valence_band_eV": 0.15}, "structure": {"cell": {"a": 4.729, "c": 15.267}, "sites": [["Lu", "3a", 0, 0, 0], ["Ga", "3b", 0, 0, 0.5], ["B", "6c", 0, 0, 0.2407], ["O", "18f", 0.0256, 0.303, 0.2436]], "relaxed_in": "r²SCAN", "starting_structure": "a calculated one, made by putting other elements into a structure from the Materials Project or the Crystallography Open Database and relaxing it with the learned potential PET-OMat"}, "ground_state": {"method": "r²SCAN", "program": "dft", "energy_above_hull_meV_per_atom": 4, "magnetic_order": "none"}, "run_times": {"this_property": ["r²SCAN single point with band energies (10 atoms, 100 k-points, bands at 114 k-points): 20 s on 4 vCPUs (Intel Xeon).", "r²SCAN single point with band energies, 4 runs (10 atoms, 100 k-points): from 6 s to 12 s (both of those: bands at 320 k-points) on 16 vCPUs (Intel Xeon), summing to 36 s.", "BoltzTraP2, band interpolation and Boltzmann transport (10 atoms, 3 bands, 627 irreducible k-points): 10 s on 4 vCPUs (AMD EPYC).", "Together these used 12 vCPU-minutes."]}}